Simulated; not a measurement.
{"formula": "SrCoF6", "space_group": "R-3", "property": "Bader charges", "method": {"name": "r²SCAN+U (U = 2.3 eV on Co), with Bader's analysis of the density", "program": "our DFT code", "known_error": "In our tests on over 100 crystals, our DFT code's and VASP's mean charges of an element differed by 0.01 e in the median, and by about 0.3 e at most, in perchlorates, where our DFT code's match a calculation with all the electrons."}, "notes": ["A Bader charge is not an oxidation state: in a salt it's usually smaller, and in an alloy it also counts how the atoms share the space.", "Our own script averages the atoms' charges, and gives any maximum of the density on a bond between two like atoms of a non-metal or metalloid to those atoms.", "The remaining notes are on the crystal's structure and ground state.", "In our tests on five chlorides and bromides, the gap in r²SCAN with a U was up to 1.5 eV too narrow. We have tested no fluoride, whose gap may be several eV too narrow.", "r²SCAN+U can choose the wrong magnetic order, or give one to a crystal that really has none."], "caution": "The crystal's structure or ground state is in some doubt; see the notes after the results.", "structure": {"cell": {"a": 5.166, "c": 14.229}, "sites": [["Sr", "3a", 0, 0, 0], ["Co", "3b", 0, 0, 0.5], ["F", "18f", 0.0287, 0.4145, 0.0944]], "relaxed_in": "r²SCAN+U (U = 2.3 eV on Co)", "starting_structure": "a calculated one from the Open Quantum Materials Database"}, "values": {"mean_charges_e": {"Sr": 1.78, "Co": 2.01, "F": -0.63}, "mean_basin_volumes_Å3": {"Sr": 17.7, "Co": 6.1, "F": 14.3}}, "ground_state": {"method": "r²SCAN+U", "program": "our DFT code", "energy_above_hull_meV_per_atom": 38, "magnetic_order": "ferromagnetic", "kind_of_order_is_decided_in_this_method": false}, "notes_on_the_results": {"notes": ["The remaining notes are on the crystal's structure and ground state.", "The crystal lies 38 meV per atom above another structure of this formula, one built by analogy with a form of SrNiF₆, in space group R-3m.", "The magnetic order is undecided, since the lowest states are too close to rank with confidence.", "The gap depends on the order: in r²SCAN+U and on the same k-points, another state, with opposed spins and no net moment, has a gap that is 0.15 eV wider."]}, "run_times": {"this_property": ["Our DFT code, r²SCAN+U single point with Bader charges (8 atoms, 8×8×8 k-mesh, spin-polarised): 10 s on 16 vCPUs (AMD EPYC)."]}}